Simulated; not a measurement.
{"formula": "RbLiNp2Te4", "space_group": "Cmcm", "property": "Bader charges", "method": {"name": "r²SCAN+rVV10, with Bader's analysis of the density", "program": "our DFT code", "known_error": "In our tests on over 100 crystals, our DFT code's and VASP's mean charges of an element differed by 0.01 e in the median, and by about 0.3 e at most, in perchlorates, where our DFT code's match a calculation with all the electrons."}, "notes": ["Sites are numbered by element in the order of the structure's list, and are given only where an element's atoms differ by 0.05 e or more.", "A Bader charge is not an oxidation state: in a salt it's usually smaller, and in an alloy it also counts how the atoms share the space.", "Our own script averages the atoms' charges, and gives any maximum of the density on a bond between two like atoms of a non-metal or metalloid to those atoms.", "The values leave out spin–orbit coupling.", "The remaining notes are on the crystal's structure and ground state.", "A partly filled 5f shell has several states in r²SCAN, and a calculation can end in one that is up to 0.1 eV per atom above the lowest, with another gap and another ranking of the magnetic orders.", "The ground state's moments on neptunium are the spins alone, without the orbital moments that spin–orbit coupling brings. The real moments on neptunium, and their order, may be quite different, or they may vanish.", "The ground state's band edges weren't searched for again with spin–orbit coupling, so its gap with that may be too wide. The ground state's two gaps alone don't show whether spin–orbit coupling has inverted the bands.", "With moments on an open 5f shell, the gap in r²SCAN+rVV10 was typically one to two thirds of HSE06's in our tests, both without spin–orbit coupling, which may narrow them.", "With spin–orbit coupling a gap in r²SCAN+rVV10 is usually too narrow, unless the bands are inverted, so it needn't be nearer the real one than the gap without.", "r²SCAN+rVV10 can choose the wrong magnetic order, or give one to a crystal that really has none."], "values": {"mean_charges_e": {"Rb": 0.79, "Li": 0.87, "Np": 1.67, "Te": -1.25}, "charges_of_unlike_sites_e": {"Te1": -1.21, "Te2": -1.34, "Te3": -1.23}, "mean_basin_volumes_Å3": {"Rb": 28.9, "Li": 3.7, "Np": 24.3, "Te": 48.9}}, "structure": {"cell": {"a": 4.581, "b": 15.226, "c": 15.872}, "sites": [["Rb", "4c", 0, 0.1116, 0.25], ["Li", "4c", 0, 0.8371, 0.25], ["Np", "8f", 0, 0.3666, 0.062], ["Te", "4a", 0, 0, 0], ["Te", "4c", 0, 0.432, 0.25], ["Te", "8f", 0, 0.2659, 0.6108]], "relaxed_in": "r²SCAN+rVV10", "starting_structure": "a calculated one from the Alexandria database"}, "ground_state": {"method": "r²SCAN+rVV10", "program": "our DFT code", "energy_above_hull_meV_per_atom": 1, "magnetic_order": "antiferromagnetic", "kind_of_order_is_decided_in_this_method": false}, "run_times": {"this_property": ["Our DFT code, r²SCAN+rVV10 single point with Bader charges, with its SCF unconverged (32 atoms, 40 k-points, spin-polarised): 17 min on 16 vCPUs (Intel Xeon).", "Our DFT code, r²SCAN+rVV10 single point with Bader charges (32 atoms, 40 k-points, spin-polarised): 19 min on 32 vCPUs (Intel Xeon).", "Together these used 15 vCPU-hours."]}}